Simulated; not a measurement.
{"formula": "Sc6Mg5Sb", "space_group": "Cmmm", "property": "electric field gradients and quadrupole couplings", "method": {"name": "r²SCAN", "program": "dft", "known_error": "In our tests on 74 crystals, none a known magnet or with a U, 83 quadrupole couplings lay typically 10% from the measured ones, but small ones can be far off, and in four salts with nearly degenerate d orbitals Fe's Mössbauer splittings were mostly 1.6 to 3 times too large."}, "notes": ["The gradients are for atoms at rest. Vzz is the tensor's principal value of largest size. A coupling is the size of eQVzz/h, for the isotope's tabulated quadrupole moment Q (Stone, IAEA, INDC(NDS)-0833, 2021). A site's number counts its element's sites in the structure's order.", "Spin–orbit coupling is left out, which can move the gradients at and beside Sb. In our tests it moved some heavy elements' by next to nothing, and Bi's in Bi₂Se₃ by over half.", "The gradients are those of the magnetic state, whose order, uneven filling of the orbitals or slight distortion can give a site a gradient or an asymmetry that the structure's symmetry forbids. Where it makes a site's atoms differ, the largest is given. An NQR line leaves out the hyperfine field of that order, which would split it."], "caution": "Some of these results are doubtful; see the notes after them.", "structure": {"cell": {"a": 5.134, "b": 15.43, "c": 6.905}, "sites": [["Sc", "4k", 0, 0, 0.2538], ["Sc", "8n", 0, 0.3344, 0.2476], ["Mg", "2b", 0.5, 0, 0], ["Mg", "4i", 0, 0.1654, 0], ["Mg", "4j", 0, 0.1746, 0.5], ["Sb", "2c", 0.5, 0, 0.5]], "relaxed_in": "r²SCAN", "starting_structure": "a calculated one from the Alexandria database"}, "values": {"sites": {"Sc1": {"Vzz_1e21_V_per_m2": 0.85, "asymmetry": 0.76, "isotope": "45Sc", "quadrupole_coupling_size_MHz": 4.52, "highest_NQR_line_MHz": 0.908}, "Sc2": {"Vzz_1e21_V_per_m2": 0.9, "asymmetry": 0.33, "isotope": "45Sc", "quadrupole_coupling_size_MHz": 4.79, "highest_NQR_line_MHz": 1.01}, "Mg1": {"Vzz_1e21_V_per_m2": 1.95, "asymmetry": 0.02, "isotope": "25Mg", "quadrupole_coupling_size_MHz": 9.39, "highest_NQR_line_MHz": 2.82}, "Mg2": {"Vzz_1e21_V_per_m2": 0.08, "asymmetry": 0.81, "isotope": "25Mg", "quadrupole_coupling_size_MHz": 0.391, "highest_NQR_line_MHz": 0.107}, "Mg3": {"Vzz_1e21_V_per_m2": -0.6, "asymmetry": 0.84, "isotope": "25Mg", "quadrupole_coupling_size_MHz": 2.89, "highest_NQR_line_MHz": 0.786}, "Sb": {"Vzz_1e21_V_per_m2": -1.87, "asymmetry": 0.92, "Vzz_axis": "at 51° to its shortest bond (to Sc)", "isotope": "121Sb", "quadrupole_coupling_size_MHz": 24.6, "highest_NQR_line_MHz": 6.59}}}, "ground_state": {"method": "r²SCAN", "program": "dft", "energy_above_hull_meV_per_atom": 44, "magnetic_order": "antiferromagnetic"}, "notes_on_the_results": {"notes": ["By Löwdin's projections, Sb's p orbital along the axis of Vzz holds 1.40 electrons, and the two across it 1.40 each on average. These counts move charge from anions to cations, so they compare only between sites with like neighbours, and to about 0.03 electron. In our tests an imbalance of under 0.2 electron followed the gradient poorly.", "At Sc1, Sc2, Mg1, Mg2 and Mg3, a coarser mesh of k-points may change the gradient by up to a quarter, or by 0.04 × 10²¹ V/m² where it is small.", "Where the asymmetry is near 1, Vzz's sign and axis say little.", "The remaining notes are on the crystal's structure and ground state.", "DFT often gives a metal weak moments that the real one lacks, so this one's may not be real.", "In its magnetic order, a distortion strains the crystal by up to 1.4% and shifts atoms by up to 0.02 Å, which is averaged out in the structure that is given."]}, "run_times": {"this_property": ["r²SCAN single point with electric field gradients, 2 runs (24 atoms, spin-polarised): 2.0 min (180 k-points) and 4.9 min (350 k-points) on 16 vCPUs (AMD EPYC).", "r²SCAN single point (24 atoms, 192 k-points, spin-polarised): 3.3 min on 16 vCPUs (AMD EPYC).", "Together these used 2.7 vCPU-hours."]}}